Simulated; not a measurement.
{"formula": "PuAm2O6", "space_group": "P-3m1", "property": "orbital make-up of the electronic states", "method": {"name": "r²SCAN+U (U = 1 eV on Pu), with Löwdin's projections of the states", "program": "dft", "known_error": "We haven't tested it with a U on an f shell, and without a U another choice of orbitals often changes a share by 10 to 60% of itself, and typically moves a centre by 0.1 eV, or by 0.3 for an early metal's d and 0.7 for a metal's p."}, "notes": ["The DFT code projects the states on free atoms' orbitals, made orthogonal by Löwdin's method, and our own script averages over energy, so counts and shares are approximate.", "A shell's centre is the mean energy of the middle 80% of its filled states, over all its element's atoms, and its marks are the means around their 10% and 90% points. Its count includes its share of the bonds, so a formally empty shell has one too.", "What a shell has below the lowest energy that is counted, as in the 2s bands of N, O and F, is left out, so its count can be short.", "Energies are from the Fermi level, and states are counted down to −12 eV. A shell may have gaps between its marks, so its centre is a mean and needn't be a level. Weight in a distant band can pull a mark far out, and the centre too.", "The U lowers the filled states of the shell that it acts on and raises the empty ones, so these figures depend on its size.", "In reality the 5f states of Pu and Am are much changed by spin–orbit coupling and by correlation, which are left out, so their figures are only a rough guide.", "Densities of states are of both spins, and are converged to about 5%, except beside narrow peaks and in dips. Those at the Fermi level are averaged over about 0.1 eV, so beside a steep edge they take in its tail.", "The rest of the states lies in shells that aren't named, such as most elements' outer s, or in no orbital, as between the atoms. Most metals' empty p shells aren't projected on, so their neighbours' counts and shares take in part of that weight.", "The d shells of Pu and Am are wide enough to take in part of the neighbours' states, so their weight in the filled states and at the Fermi level can be too high.", "The remaining notes are on the crystal's structure and ground state.", "Nearly all the compounds of Am from which the hull is built are copies of like elements' compounds, so a missing competing phase is likelier than usual.", "A partly filled 5f shell has several states in r²SCAN, and a calculation can end in one that is up to 0.1 eV per atom above the lowest, with another gap and another ranking of the magnetic orders. In our tests against measurement, r²SCAN bound trivalent americium too weakly, by about 0.8 eV for each Am atom, and tetravalent by 0.4. So it can make americium divalent where it really isn't.", "The ground state's moments on plutonium and americium are the spins alone, without the orbital moments that spin–orbit coupling brings. The real moments on plutonium and americium, and their order, may be quite different, or they may vanish.", "r²SCAN+U can choose the wrong magnetic order, or give one to a crystal that really has none."], "caution": "The crystal's structure or ground state is in some doubt; see the notes after the results.", "values": {"filled_shells": {"Pu 6d": {"electrons_per_atom": 1.3, "centre_eV": -4.31, "lower_mark_eV": -5.3, "upper_mark_eV": -2.5}, "Pu 5f": {"electrons_per_atom": 4.7, "centre_eV": -1.94, "lower_mark_eV": -3.7, "upper_mark_eV": -0.9}, "Am 6d": {"electrons_per_atom": 1.2, "centre_eV": -4.24, "lower_mark_eV": -5.2, "upper_mark_eV": -2.5}, "Am 5f": {"electrons_per_atom": 5.9, "centre_eV": -1.4, "lower_mark_eV": -3.3, "upper_mark_eV": -0.3}, "O 2p": {"electrons_per_atom": 4.7, "centre_eV": -3.39, "lower_mark_eV": -4.9, "upper_mark_eV": -1.8}}, "states_at_the_fermi_level_per_eV_per_atom": 0.58, "mean_states_per_eV_per_atom_in_ranges_from_the_fermi_level": {"−1.5 to 0 eV": 0.89, "−0.3 to 0 eV": 0.62, "0 to 0.3 eV": 0.52, "0 to 1.5 eV": 0.37}, "shares_at_the_fermi_level_percent": {"Am 5f": 62, "O 2p": 29, "Pu 5f": 5, "Am 6d": 1, "the rest": 2}, "states_at_the_fermi_level_per_eV_per_atom_of_its_element": {"Pu 6d": 0.025, "Pu 5f": 0.24, "Am 6d": 0.039, "Am 5f": 1.63, "O 2p": 0.25}}, "structure": {"cell": {"a": 3.804, "c": 9.378}, "sites": [["Pu", "1a", 0, 0, 0], ["Am", "2d", "1/3", "2/3", 0.334], ["O", "2c", 0, 0, 0.2507], ["O", "2d", "1/3", "2/3", 0.0804], ["O", "2d", "1/3", "2/3", 0.5826]], "relaxed_in": "r²SCAN+U (U = 1 eV on Pu)", "starting_structure": "a guess, made by putting other elements into another crystal's structure, with its cell estimated from like compounds, by learned potentials and a fit to DFT's volumes"}, "ground_state": {"method": "r²SCAN+U", "program": "dft", "energy_above_hull_meV_per_atom": 7, "magnetic_order": "ferromagnetic"}, "notes_on_the_results": {"notes": ["Within 1.5 eV of the Fermi level the density of states, per eV and atom and averaged over about 0.1 eV, is highest (1.81) at −1.30 eV. It stays above half of that from −1.58 to −1.07 eV, which reaches beyond those 1.5 eV. Within 1.5 eV of the Fermi level it is lowest (0.15) at +0.75 eV.", "The remaining notes are on the crystal's structure and ground state.", "The electrons with a U may settle in several states, and this is the lowest that a search found in this cell.", "r²SCAN puts the filled 5f levels of americium too high and the empty ones too low, which can close a gap, and then makes its magnetic order unreliable. Such salts are usually insulators, so the real crystal may well have a gap."]}, "run_times": {"this_property": ["r²SCAN+U single point with density of states (9 atoms, 484 k-points, 2,800-point k-mesh for the density of states, spin-polarised): 24 s on 16 vCPUs (AMD EPYC)."]}}